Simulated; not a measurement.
{"formula": "LaPd6Sn", "space_group": "P4/mmm", "property": "optical response and colour of a metal", "method": {"name": "r²SCAN", "program": "dft", "known_error": "In our tests on 21 metals, its reflectance near 633 nm missed the measured one by 4 percentage points in the median, but by 19 to 28 in copper, TiN and AuAl₂, and in an earlier test by 38 in VN."}, "notes": ["The spectrum is that of independent particles, without local fields or spin–orbit coupling. The free electrons' damping isn't calculated, but taken as 0.1 eV. The transitions between bands are smeared by 0.1 eV, and their lifetimes, which would smooth peaks and dips, are left out.", "A reflectance is a flat surface's at normal incidence, and the colour is that of its mirror reflection in daylight. They and ε are means over polarisations. The film is free-standing and has that mean ε, and the sunlight is AM1.5G. The sphere is far smaller than the wavelength, and a value for a range is a mean over photon energy.", "r²SCAN misplaces the f levels of La, so the transitions from or to them are unreliable.", "The lowest plasmon is taken as the first energy at which ε₁ rises through zero with an ε₂ under 2, or under 5 if that zero is sharp. The strongest peak of energy loss can lie far higher. Over 8 eV ε₁ often grazes zero, so the plasmon can be many eV wide, and another zero could have counted. Its energy hasn't been tested against measurement."], "structure": {"cell": {"a": 4.147, "c": 8.06}, "sites": [["La", "1a", 0, 0, 0], ["Pd", "1c", 0.5, 0.5, 0], ["Pd", "1d", 0.5, 0.5, 0.5], ["Pd", "4i", 0, 0.5, 0.2669], ["Sn", "1b", 0, 0, 0.5]], "relaxed_in": "r²SCAN", "starting_structure": "a calculated one from the Alexandria database"}, "values": {"unscreened_plasma_energy_of_free_electrons_eV": 3.63, "least_unscreened_plasma_energy_over_polarisations_eV": 3.52, "polarisation_of_plasmon_and_onset": "none, as they are those of the mean ε", "lowest_plasmon_eV": 9.7, "interband_onset_eV": null, "reflectance_percent": {"450 nm": 54, "550 nm": 53, "633 nm": 58, "650 nm": 59}, "permittivity_at_633_nm": {"ε1": -2.0, "ε2": 25}, "interband_ε2": {"0.5 eV": 16, "0.75 eV": 13, "1 eV": 24, "1.25 eV": 33, "1.5 eV": 37, "2 eV": 23, "3 eV": 14, "5 eV": 8.6}, "plasmonic_quality_−ε1/ε2_at_633_nm": 0.08, "colour_CIELAB": {"L*": 79, "a*": 2, "b*": 1, "C*": 2}, "sunlight_absorbed_by_an_opaque_piece_percent": 44, "daylight_through_a_10_nm_film_percent": 21, "width_of_hyperbolic_range_eV": 0.0, "absorption_of_a_small_sphere_in_water_um2_per_um3": {"400 to 700 nm": 14, "700 to 1350 nm": 3.4}, "mean_interband_ε2_from_800_to_2500_nm": 24}, "ground_state": {"method": "r²SCAN", "program": "dft", "energy_above_hull_meV_per_atom": 24, "magnetic_order": "none"}, "notes_on_the_results": {"notes": ["The free electrons' plasma energy is 3.63 eV (3.7 across c and 3.5 along c). The mean ε₁ first rises through zero at 0.65 eV, but with an ε₂ of 16 that is too damped to count as a plasmon. The lowest zero that is sharp, or has little loss, is the plasmon at 9.70 eV.", "Up to 8 eV, the mean ε₂ of the transitions between bands has a local peak of 37 at 1.5 eV. It is already over 1 at 0.3 eV, the lowest energy that is looked at, so no onset is given. A clear window, in which it stays under 1 just above the plasmon, is looked for only where the plasmon lies under 5 eV.", "At 633 nm, depending on the polarisation, it reflects 59% across c and 56% along c, a contrast of 3 points.", "The absorption of a small sphere of it in water has no strong, clear peak between 0.5 and 5 eV, but rises to 58 μm² per μm³ by 5 eV. The sphere's plasmon needs ε₁ near −3.5 and a small ε₂.", "From 2.10 eV to 2.49 eV, ε₁ is negative for one polarisation and positive for another, and that is the widest of several such stretches. But to count as hyperbolic it has to be larger in size than ε₂ in both, and no such range is 0.05 eV wide. Within that stretch it comes nearest at 2.43 eV, where ε is −2.4 + 19i across c and 3.0 + 22i along c."]}, "run_times": {"this_property": ["r²SCAN single point with independent-particle optics (8 atoms, 432 k-points, 153 bands, k·p interpolation between the k-points): 1.8 min on 4 vCPUs (AMD EPYC)."]}}